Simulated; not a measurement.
{"formula": "La4SnSbN", "space_group": "Cmcm", "property": "orbital make-up of the electronic states", "method": {"name": "r²SCAN+rVV10, with Löwdin's projections of the states", "program": "our DFT code", "known_error": "In our tests on 61 crystals, our DFT code and VASP agreed within 0.05 eV on a centre and 1 point on a share nine times in ten, but another choice of orbitals often changes a share by 10 to 60% of itself, and typically moves a centre by 0.1 eV, or by 0.3 for an early metal's d and 0.7 for a metal's p."}, "notes": ["Our DFT code projects the states on free atoms' orbitals, made orthogonal by Löwdin's method, and our own script averages over energy, so counts and shares are approximate.", "A shell's centre is the mean energy of the middle 80% of its filled states, over all its element's atoms, and its marks are the means around their 10% and 90% points. Its count includes its share of the bonds, so a formally empty shell has one too.", "What a shell has below the lowest energy that is counted, as in the 2s bands of N, O and F, is left out, so its count can be short.", "Energies are from the Fermi level, and states are counted down to −12 eV, or −17 for Sn 5s and Sb 5s. A shell may have gaps between its marks, so its centre is a mean and needn't be a level. Weight in a distant band can pull a mark far out, and the centre too.", "Densities of states are of both spins, and are converged to about 5%, except beside narrow peaks and in dips. Those at the Fermi level are averaged over about 0.1 eV, so beside a steep edge they take in its tail.", "The rest of the states lies in shells that aren't named, such as most elements' outer s, or in no orbital, as between the atoms. Most metals' empty p shells aren't projected on, so their neighbours' counts and shares take in part of that weight.", "The d shell of La is wide enough to take in part of the neighbours' states, so its weight in the filled states and at the Fermi level can be too high.", "The f shell of La is empty in the free atom, so its count is mixed in from other states, and its weight in the filled states and at the Fermi level depends much on the projection.", "These states are calculated without spin–orbit coupling, which would split Sb 5p and Sn 5p.", "The remaining notes are on the crystal's structure and ground state.", "r²SCAN+rVV10 can give a metal moments that are too large, or that the real one lacks, and can choose the wrong order."], "values": {"filled_shells": {"La 5d": {"electrons_per_atom": 1.9, "centre_eV": -2.19, "lower_mark_eV": -5.4, "upper_mark_eV": -0.3}, "La 4f": {"electrons_per_atom": 0.2, "centre_eV": -1.99, "lower_mark_eV": -3.8, "upper_mark_eV": -0.3}, "Sn 5s": {"electrons_per_atom": 1.4, "centre_eV": -7.0, "lower_mark_eV": -7.3, "upper_mark_eV": -6.3}, "Sn 5p": {"electrons_per_atom": 3.1, "centre_eV": -1.59, "lower_mark_eV": -2.5, "upper_mark_eV": -0.8}, "Sb 5s": {"electrons_per_atom": 1.5, "centre_eV": -9.41, "lower_mark_eV": -9.6, "upper_mark_eV": -9.3}, "Sb 5p": {"electrons_per_atom": 3.7, "centre_eV": -2.67, "lower_mark_eV": -3.5, "upper_mark_eV": -1.9}, "N 2p": {"electrons_per_atom": 3.8, "centre_eV": -3.24, "lower_mark_eV": -4.2, "upper_mark_eV": -2.0}}, "states_at_the_fermi_level_per_eV_per_atom": 0.47, "mean_states_per_eV_per_atom_in_ranges_from_the_fermi_level": {"−1.5 to 0 eV": 0.44, "−0.3 to 0 eV": 0.47, "0 to 0.3 eV": 0.75, "0 to 1.5 eV": 1.33}, "shares_at_the_fermi_level_percent": {"La 5d": 79, "La 4f": 8, "Sn 5p": 4, "Sb 5p": 2, "N 2p": 2, "the rest": 5}, "states_at_the_fermi_level_per_eV_per_atom_of_its_element": {"La 5d": 0.64, "La 4f": 0.066, "Sn 5s": 0.004, "Sn 5p": 0.15, "Sb 5s": 0.004, "Sb 5p": 0.064, "N 2p": 0.059}}, "structure": {"cell": {"a": 6.884, "b": 17.501, "c": 6.898}, "sites": [["La", "4c", 0, 0.0758, 0.25], ["La", "4c", 0, 0.4176, 0.25], ["La", "8d", 0.25, 0.25, 0], ["Sn", "4c", 0, 0.6094, 0.25], ["Sb", "4c", 0, 0.8889, 0.25], ["N", "4c", 0, 0.2756, 0.25]], "relaxed_in": "r²SCAN+rVV10", "starting_structure": "a calculated one from the Alexandria database"}, "ground_state": {"method": "r²SCAN+rVV10", "program": "our DFT code", "energy_above_hull_meV_per_atom": 68, "magnetic_order": "ferromagnetic"}, "notes_on_the_results": {"notes": ["Within 1.5 eV of the Fermi level the density of states, per eV and atom and averaged over about 0.1 eV, is highest (4.75) at the upper end of that range. Within 1.5 eV of the Fermi level it is lowest (0.25) at −0.75 eV."]}, "run_times": {"this_property": ["Our DFT code, r²SCAN+rVV10 single point with density of states (14 atoms, 180 k-points, 10×10×10 k-mesh for the density of states, spin-polarised): 3.0 min on 16 vCPUs (AMD EPYC)."]}}